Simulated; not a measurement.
{"formula": "Ag2SnSe3", "space_group": "Imm2", "property": "point defect", "of": {"defect": "N on Se's site", "site": ["Se", "2b", 0, 0.5, 0.2707]}, "method": {"name": "r²SCAN+rVV10 supercell at one k-point, searched from several starting structures in PBEsol, corrected for its size, and set against HSE06's band edges", "program": "VASP 6.6.1, with our DFT code for the band edges and the permittivity, and pydefect 0.10.1 for the correction", "known_error": "Twenty-four acceptors' levels were 0.26 eV from measured ones on average, and mostly too deep; formation energies were 0.5 eV off for Schottky and Frenkel pairs, nearly all in halides, and a like calculation of neutral oxygen vacancies was 0.8 eV off; those tests had no host whose gap r²SCAN closes."}, "notes": ["N₂ is taken as no richer than at 1000 K and 1 bar, and all else is at 0 K.", "The values leave out spin–orbit coupling.", "The remaining notes are on the crystal's structure and ground state.", "r²SCAN+rVV10 puts Cu's and Ag's filled d levels too high, so such a compound's gap is typically 0.6 to 1.1 eV too narrow, and can close."], "caution": "Some of these results are doubtful; see the notes after them.", "values": {"host_band_gap_eV": 0.11, "stable_charges": [0, -1], "transition_levels": [{"charges": "0/-1", "above_valence_band_eV": 0.08, "below_conduction_band_eV": 0.03, "kind": "shallow acceptor"}], "formation_energy_with_fermi_level_at_valence_band_top_eV": {"0": 3.22, "-1": 3.3}, "formation_energy_with_fermi_level_in_mid_gap_eV": 3.22, "growth_for_these_energies": {"favours_the_defect": "most", "chemical_potentials_from_elements_at_0_K_eV": {"N": -1.03, "Se": -0.19}, "in_equilibrium_with": ["the phases into which the crystal would decompose, in its place", "N₂ gas at 1000 K and 1 bar", "solid Ag₈SnSe₆ from the Materials Project", "solid AgSnSe₂ from the Materials Project"]}}, "structure": {"cell": {"a": 4.216, "b": 12.638, "c": 6.156}, "sites": [["Ag", "4d", 0, 0.3357, 0], ["Sn", "2a", 0, 0, 0.0338], ["Se", "2b", 0, 0.5, 0.2707], ["Se", "4d", 0, 0.1679, 0.2512]], "relaxed_in": "r²SCAN+rVV10", "starting_structure": "a calculated one from the Open Quantum Materials Database"}, "ground_state": {"method": "r²SCAN+rVV10", "program": "our DFT code", "energy_above_hull_meV_per_atom": 34, "magnetic_order": "none"}, "notes_on_the_results": {"notes": ["Charges from +1 to −1 were calculated, in a supercell of 48 atoms whose images lie 10.4 Å apart. There, at one mean-value k-point, away from Γ, VASP relaxed nine defect structures with PBEsol, and then, with r²SCAN+rVV10, the best at each charge that the defect held. A relaxation stops, often at its first step in the second functional, once it is predicted to gain under 4 meV more in the first or 8 meV in the second, and that gain is counted. One that runs out of steps may have up to 50 meV left. The size correction (after Kumagai and Oba) uses a static permittivity of 10.0 to 13.0 by axis, from our DFT code's perturbation theory with r²SCAN. That functional gives this crystal next to no gap, so the permittivity is a rough one, from a coarse k-mesh that avoids the points of high symmetry, and with the response to a field in HSE06. Of two sites it is on the one that is lowest at a charge of −1, by 0.45 eV in PBEsol. Its other charges were started only there, and on another site its levels may differ.", "Aligned by the mean electrostatic potential, HSE06's valence-band top lies 0.35 eV below r²SCAN+rVV10's, and its conduction-band bottom 0.19 eV below r²SCAN+rVV10's, whose bands overlap by 0.05 eV with the supercell's settings. Since its bands meet or nearly do, r²SCAN+rVV10's edges needn't be the same states as HSE06's, so whatever rests on them is rough. Unless it is said below, a deep level stays put while those edges move, so its depth changes by that edge's shift.", "The level (0/−1) is shallow: no deeper state of its hole was found by a search that began in PBEsol, and a hydrogen-like model with a calculated band mass of 0.76 free-electron masses binds it by roughly 0.084 eV.", "At a charge of −1, it has 2 Sn at 2.10 Å and 2 Ag at 2.24 Å, where Se had 2 Ag at 2.66 Å and 2 Sn at 2.66 Å, and lies 0.4 Å off the site.", "These energies put the crystal 34 meV per atom above its competing phases of other formulas, so it is taken as level with them, which narrows the chemical potentials' range or fixes them.", "With the Fermi level at the valence-band top, the formation energy is 5.28 eV at a charge of +1. By these runs that charge is never stable, and in a larger cell the defect may not keep it.", "The level (0/−1) lies so near the conduction-band bottom that the charge −1 may not be stable. With so narrow a gap in r²SCAN the bands are far from parabolic, so the band mass is rough, and so is a shallow level's depth. Only the nearest neighbours are listed, so longer bonds may be left out.", "The remaining notes are on the crystal's structure and ground state.", "Another structure of this formula, one built by analogy in space group Cc, lies 16 meV per atom below the crystal."]}, "run_times": {"this_property": ["Our DFT code, r²SCAN single point, 2 runs (6 atoms): 8 s (72 k-points) and 24 s (540 k-points) on 4 vCPUs (AMD EPYC).", "Our DFT code, r²SCAN single point with band energies, 2 runs (6 atoms, 320 k-points): 13 s (bands at 210 k-points) and 27 s (bands at 711 k-points) on 16 vCPUs (AMD EPYC).", "Our DFT code, r²SCAN single point with band energies, 3 runs (6 atoms): from 12 s (135 k-points, bands at 4 k-points) to 23 s (320 k-points, bands at 36 k-points) on 4 vCPUs (AMD EPYC), summing to 56 s.", "Our DFT code, HSE06 single point with band energies, 3 runs (6 atoms, 135 k-points): from 2.1 min (bands at 5 k-points) to 2.4 min (bands at 7 k-points) on 16 vCPUs (AMD EPYC), summing to 6.8 min.", "Our DFT code, HSE06 single point (6 atoms, 135 k-points): 65 s on 16 vCPUs (AMD EPYC).", "Our DFT code, r²SCAN DFPT permittivity and Born charges with their ground state, stopped by an error (6 atoms, 48 k-points): 80 s on 16 vCPUs (AMD EPYC).", "Our DFT code, HSE06 DFPT permittivity and Born charges with their ground state (6 atoms, 48 k-points): 24 min on 16 vCPUs (AMD EPYC).", "Our DFT code, r²SCAN DFPT Γ-point phonons with their ground state (6 atoms, 48 k-points): 8.5 min on 4 vCPUs (AMD EPYC).", "pydefect, finite-size charge corrections, 8 runs: 2 to 3 s each on 4 vCPUs, summing to 20 s.", "Its runs, timed or not, include those on the perfect crystal, and any on an element, but not those behind its hull of competing phases."]}}